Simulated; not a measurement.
{"formula": "C14H14Cu2I2N4", "space_group": "C2/c", "property": "Bader charges", "method": {"name": "r²SCAN+rVV10, with Bader's analysis of the density", "program": "our DFT code", "known_error": "In our tests on over 100 crystals, our DFT code's and VASP's mean charges of an element differed by 0.01 e in the median, and by about 0.3 e at most, in perchlorates, where our DFT code's match a calculation with all the electrons."}, "notes": ["Sites are numbered by element in the order of the structure's list, and are given only where an element's atoms differ by 0.05 e or more.", "A Bader charge is not an oxidation state: in a salt it's usually smaller, and in an alloy it also counts how the atoms share the space.", "Our own script averages the atoms' charges, and gives any maximum of the density on a bond between two like atoms of a non-metal or metalloid to those atoms.", "The values leave out spin–orbit coupling.", "The remaining notes are on the crystal's structure and ground state.", "r²SCAN binds monovalent Cu in halides too weakly against divalent Cu and the metal, by 0.3 to 0.5 eV for each Cu atom in our tests against measurement. So it makes the real CuCl, CuBr and CuI unstable, and halides with less Cu too stable.", "r²SCAN+rVV10 puts Cu's and Ag's filled d levels too high, so such a compound's gap is typically 0.6 to 1.1 eV too narrow, and can close."], "values": {"mean_charges_e": {"Cu": 0.57, "C": 0.22, "N": -1.07, "H": 0.07, "I": -0.49}, "charges_of_unlike_sites_e": {"C1": 0.63, "C2": -0.03, "C3": 0.52, "C4": 0.55, "C5": -0.02, "C6": -0.04, "C7": -0.03, "N1": -0.82, "N2": -1.31}, "mean_basin_volumes_Å3": {"Cu": 15.2, "C": 10.0, "N": 12.4, "H": 6.6, "I": 50.4}}, "structure": {"cell": {"a": 18.891, "b": 8.818, "c": 10.481, "beta": 107.39}, "sites": [["Cu", "8f", 0.032, 0.1115, 0.4635], ["C", "8f", 0.0812, 0.3516, 0.3273], ["C", "8f", 0.0861, 0.4694, 0.2288], ["C", "8f", 0.1375, 0.3417, 0.4578], ["C", "8f", 0.1731, 0.2223, 0.6637], ["C", "8f", 0.2022, 0.4289, 0.4923], ["C", "8f", 0.2395, 0.3013, 0.7039], ["C", "8f", 0.2457, 0.0941, 0.3843], ["N", "8f", 0.0276, 0.2532, 0.3086], ["N", "8f", 0.1235, 0.2403, 0.5438], ["H", "8f", 0.0451, 0.4511, 0.1321], ["H", "8f", 0.0774, 0.4178, 0.7654], ["H", "8f", 0.141, 0.4688, 0.2146], ["H", "8f", 0.1577, 0.1419, 0.729], ["H", "8f", 0.1934, 0.0338, 0.3594], ["H", "8f", 0.2125, 0.5099, 0.4223], ["H", "8f", 0.221, 0.2186, 0.1985], ["I", "8f", 0.0836, 0.1607, 0.961]], "relaxed_in": "r²SCAN+rVV10", "starting_structure": "a measured one from the Crystallography Open Database"}, "ground_state": {"method": "r²SCAN+rVV10", "program": "our DFT code", "energy_above_hull_meV_per_atom": 226, "magnetic_order": "none"}, "notes_on_the_results": {"notes": ["The remaining notes are on the crystal's structure and ground state.", "Its volume ends 5% smaller than in the measured structure from which it began. The calculation leaves out thermal and zero-point expansion."]}, "run_times": {"this_property": ["Our DFT code, r²SCAN+rVV10 single point with Bader charges (72 atoms, 50 k-points): 1.7 min on 16 vCPUs (Intel Xeon)."]}}